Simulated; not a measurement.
{"formula": "ZrP2Se6", "space_group": "P4_2/m", "property": "spin–orbit splittings at the band edges", "method": {"name": "r²SCAN with spin–orbit coupling", "program": "dft", "known_error": "In our tests on 11 semiconductors with no atom heavier than tellurium, r²SCAN's split-off energies were typically 5% under the measured ones (in Carrier and Wei, arXiv:cond-mat/0403409), while its gaps are usually too narrow, and its spin splittings have had only one test against measurement (Sakano et al., arXiv:1205.3005)."}, "notes": ["The bands, and so the gap, were made self-consistent with spin–orbit coupling, with no atom moved.", "The crystal has an inversion, which with time reversal keeps every level twofold, so no band's spins are split.", "The remaining notes are on the crystal's structure and ground state.", "The gap in r²SCAN+rVV10 is typically 20 to 30% too narrow, by our tests."], "values": {"r²SCAN_gap_without_the_coupling_eV": 1.28, "r²SCAN_gap_with_the_coupling_eV": 1.25, "valence_top_at": "Γ", "conduction_bottom_at": "M", "valence_spin_splitting_meV": 0, "valence_spin_splitting_coefficient_α_eV_Å": 0, "conduction_spin_splitting_meV": 0, "conduction_spin_splitting_coefficient_α_eV_Å": 0}, "structure": {"cell": {"a": 6.954, "c": 10.042}, "sites": [["Zr", "2e", 0, 0, 0.25], ["P", "4j", 0.0562, 0.3486, 0], ["Se", "4j", 0.193, 0.8441, 0], ["Se", "8k", 0.2181, 0.3113, 0.1832]], "relaxed_in": "r²SCAN+rVV10", "starting_structure": "a guess, made by putting other elements into another crystal's structure, and relaxing or resizing it with learned potentials"}, "ground_state": {"method": "r²SCAN+rVV10", "program": "dft", "energy_above_hull_meV_per_atom": 13, "magnetic_order": "none"}, "notes_on_the_results": {"notes": ["Without the coupling, neither edge is a threefold level that lies clear of the other bands, so no split-off energy is given.", "The remaining notes are on the crystal's structure and ground state.", "The crystal lies 13 meV per atom above another structure of this formula, one from Alexandria in space group R3."]}, "run_times": {"this_property": ["r²SCAN single point, 2 runs (18 atoms): 13 s (36 k-points) and 21 s (96 k-points) on 4 vCPUs (AMD EPYC).", "r²SCAN single point with band energies, 2 runs (18 atoms, 36 k-points): 13 s (bands at 48 k-points) and 14 s (bands at 40 k-points) on 16 vCPUs (AMD EPYC).", "r²SCAN single point with band energies, 2 runs (18 atoms, 36 k-points, bands at 13 k-points): 20 s each on 4 vCPUs (AMD EPYC).", "r²SCAN+SOC single point with band energies (18 atoms, 36 k-points, with a search for the band edges over many further k-points): 21 s on 16 vCPUs (AMD EPYC).", "Together these used 18 vCPU-minutes."]}}